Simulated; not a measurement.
{"formula": "Gd2B4O9", "space_group": "P-1", "property": "Bader charges", "method": {"name": "r²SCAN, with Bader's analysis of the density", "program": "our DFT code", "known_error": "In our tests on over 100 crystals, our DFT code's and VASP's mean charges of an element differed by 0.01 e in the median, and by about 0.3 e at most, in perchlorates, where our DFT code's match a calculation with all the electrons."}, "notes": ["Sites are numbered by element in the order of the structure's list, and are given only where an element's atoms differ by 0.05 e or more.", "A Bader charge is not an oxidation state: in a salt it's usually smaller, and in an alloy it also counts how the atoms share the space.", "Our own script averages the atoms' charges, and gives any maximum of the density on a bond between two like atoms of a non-metal or metalloid to those atoms.", "The remaining notes are on the crystal's structure and ground state.", "The measured crystal that matches it was made under high pressure, and may be only metastable at normal pressure.", "The gap in r²SCAN is typically 20 to 30% too narrow, by our tests.", "r²SCAN can choose the wrong magnetic order, or give one to a crystal that really has none."], "caution": "The crystal's structure or ground state is in some doubt; see the notes after the results.", "values": {"mean_charges_e": {"Gd": 2.25, "B": 2.43, "O": -1.58}, "charges_of_unlike_sites_e": {"O1": -1.59, "O2": -1.62, "O3": -1.5, "O4": -1.59, "O5": -1.61, "O6": -1.52, "O7": -1.62, "O8": -1.62, "O9": -1.56}, "mean_basin_volumes_Å3": {"Gd": 13.8, "B": 1.2, "O": 12.1}}, "structure": {"cell": {"a": 6.2, "b": 6.482, "c": 7.522, "alpha": 102.28, "beta": 97.06, "gamma": 102.55}, "sites": [["Gd", "2i", 0.0475, 0.0917, 0.2847], ["Gd", "2i", 0.3868, 0.6774, 0.3586], ["B", "2i", 0.1264, 0.3566, 0.6527], ["B", "2i", 0.1617, 0.6786, 0.9256], ["B", "2i", 0.2296, 0.3345, 0.981], ["B", "2i", 0.4949, 0.1487, 0.188], ["O", "2i", 0.0051, 0.7855, 0.0177], ["O", "2i", 0.0412, 0.5359, 0.7485], ["O", "2i", 0.0768, 0.8159, 0.4425], ["O", "2i", 0.2615, 0.2642, 0.7908], ["O", "2i", 0.2728, 0.5691, 0.0388], ["O", "2i", 0.2787, 0.4062, 0.5255], ["O", "2i", 0.3135, 0.864, 0.8805], ["O", "2i", 0.3604, 0.2818, 0.1401], ["O", "2i", 0.4337, 0.0482, 0.3226]], "relaxed_in": "r²SCAN", "starting_structure": "a measured one from the Crystallography Open Database"}, "ground_state": {"method": "r²SCAN", "program": "our DFT code", "energy_above_hull_meV_per_atom": 0, "magnetic_order": "antiferromagnetic", "kind_of_order_is_decided_in_this_method": false}, "notes_on_the_results": {"notes": ["The remaining notes are on the crystal's structure and ground state.", "The magnetic order is undecided, since the lowest states are too close to rank with confidence.", "The gap depends on the order: in r²SCAN and on the same k-points, another state, with a net moment of 7.0 μB per formula unit, has a gap that is 0.05 eV narrower."]}, "run_times": {"this_property": ["Our DFT code, r²SCAN single point with Bader charges (30 atoms, 144 k-points, spin-polarised): 2.2 min on 16 vCPUs (AMD EPYC)."]}}